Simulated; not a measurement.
{"formula": "Rb4KF5", "space_group": "I4/m", "property": "orbital make-up of the electronic states", "method": {"name": "r²SCAN, with Löwdin's projections of the states", "program": "our DFT code", "known_error": "In our tests on 61 crystals, our DFT code and VASP agreed within 0.05 eV on a centre and 1 point on a share nine times in ten, but another choice of orbitals often changes a share by 10 to 60% of itself, and typically moves a centre by 0.1 eV, or by 0.3 for an early metal's d and 0.7 for a metal's p."}, "notes": ["Our DFT code projects the states on free atoms' orbitals, made orthogonal by Löwdin's method, and our own script averages over energy, so counts and shares are approximate.", "A shell's centre is the mean energy of the middle 80% of its filled states, over all its element's atoms, and its marks are the means around their 10% and 90% points. Its count includes its share of the bonds, so a formally empty shell has one too.", "What a shell has below the lowest energy that is counted, as in the 2s bands of N, O and F, is left out, so its count can be short.", "Energies are from the valence-band top, and states are counted down to −12 eV, or −17 for Rb 4p and K 3p. A shell may have gaps between its marks, so its centre is a mean and needn't be a level. Weight in a distant band can pull a mark far out, and the centre too.", "The shares of the highest filled and the lowest empty state are means over any states that are degenerate with them. Those within 0.3 eV can differ, since a flatter band nearby can outweigh that state.", "These states are calculated without spin–orbit coupling, which would split Rb 4p.", "The remaining notes are on the crystal's structure and ground state.", "The gap of a halide in r²SCAN is typically 25 to 35% too narrow, by our tests."], "caution": "Some of these results are doubtful; see the notes after them.", "structure": {"cell": {"a": 8.812, "c": 5.583}, "sites": [["Rb", "8h", 0.2011, 0.4017, 0], ["K", "2a", 0, 0, 0], ["F", "2b", 0, 0, 0.5], ["F", "8h", 0.0962, 0.7099, 0]], "relaxed_in": "r²SCAN", "starting_structure": "a calculated one, made by putting other elements into a structure from the Materials Project or the Crystallography Open Database and relaxing it with the learned potential PET-OMat"}, "values": {"filled_shells": {"Rb 4p": {"electrons_per_atom": 6.0, "centre_eV": -7.33, "lower_mark_eV": -7.6, "upper_mark_eV": -7.1}, "K 3p": {"electrons_per_atom": 6.0, "centre_eV": -10.01, "lower_mark_eV": -10.1, "upper_mark_eV": -10.0}, "F 2p": {"electrons_per_atom": 5.8, "centre_eV": -0.32, "lower_mark_eV": -0.6, "upper_mark_eV": -0.1}}, "shares_within_0.3_eV_of_the_valence_band_top_percent": {"F 2p": 96, "the rest": 4}, "shares_within_0.3_eV_of_the_conduction_band_bottom_percent": {"F 2p": 1, "the rest": 99}, "shares_of_the_highest_filled_state_percent": {"F 2p": 94, "the rest": 6}, "shares_of_the_lowest_empty_state_percent": {"the rest": 100}}, "ground_state": {"method": "r²SCAN", "program": "our DFT code", "energy_above_hull_meV_per_atom": 5, "magnetic_order": "none"}, "notes_on_the_results": {"notes": ["The highest energy at which Rb 4p holds most of the states is −7.01 eV, and the next band begins 6.20 eV above that. The highest energy at which K 3p holds most of the states is −9.96 eV, and the next band begins 2.15 eV above that.", "The rest of the states lies in shells that aren't named, such as most elements' outer s, or in no orbital, as between the atoms. At the conduction-band bottom it is so large that the named shells are a poor description. Most metals' empty p shells aren't projected on, so their neighbours' counts and shares take in part of that weight."]}, "run_times": {"this_property": ["Our DFT code, r²SCAN single point with density of states (10 atoms, 6×6×6 k-mesh, 12×12×12 k-mesh for the density of states): 12 s on 16 vCPUs (AMD EPYC)."]}}